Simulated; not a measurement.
{"formula": "SrCO3", "space_group": "C2/m", "property": "electric field gradients and quadrupole couplings", "method": {"name": "r²SCAN", "program": "dft", "known_error": "In our tests on 74 crystals, 83 quadrupole couplings of various elements lay typically 10% from the measured ones, and within 25% four times in five, though small ones can be far off."}, "notes": ["The gradients are for atoms at rest. Vzz is the tensor's principal value of largest size. A coupling is the size of eQVzz/h, for the isotope's tabulated quadrupole moment Q (Stone, IAEA, INDC(NDS)-0833, 2021). A site's number counts its element's sites in the structure's order.", "The remaining notes are on the crystal's structure and ground state.", "The gap in r²SCAN is typically 20 to 30% too narrow, by our tests."], "caution": "Some of these results are doubtful; see the notes after them.", "structure": {"cell": {"a": 6.947, "b": 5.112, "c": 8.234, "beta": 112.91}, "sites": [["Sr", "2a", 0, 0, 0], ["Sr", "2c", 0, 0, 0.5], ["C", "4i", 0.4582, 0, 0.2685], ["O", "4i", 0.3771, 0, 0.591], ["O", "8j", 0.1289, 0.282, 0.802]], "relaxed_in": "r²SCAN", "starting_structure": "a calculated one from the Materials Project"}, "values": {"sites": {"Sr1": {"Vzz_1e21_V_per_m2": -5.27, "asymmetry": 0.5, "isotope": "87Sr", "quadrupole_coupling_size_MHz": 38.8, "highest_NQR_line_MHz": 6.34}, "Sr2": {"Vzz_1e21_V_per_m2": -9.18, "asymmetry": 0.03, "isotope": "87Sr", "quadrupole_coupling_size_MHz": 67.7, "highest_NQR_line_MHz": 11.3}, "C": {"Vzz_1e21_V_per_m2": 3.11, "asymmetry": 0.09}, "O1": {"Vzz_1e21_V_per_m2": 11.6, "asymmetry": 0.91, "Vzz_axis": "towards a neighbouring C", "isotope": "17O", "quadrupole_coupling_size_MHz": 7.21, "highest_NQR_line_MHz": 1.93}, "O2": {"Vzz_1e21_V_per_m2": 11.5, "asymmetry": 0.96, "Vzz_axis": "towards a neighbouring C", "isotope": "17O", "quadrupole_coupling_size_MHz": 7.13, "highest_NQR_line_MHz": 1.9}}}, "ground_state": {"method": "r²SCAN", "program": "dft", "energy_above_hull_meV_per_atom": 46, "magnetic_order": "none"}, "notes_on_the_results": {"notes": ["By Löwdin's projections, O1's p orbital along the axis of Vzz holds 1.43 electrons, and the two across it 1.71 each on average; O2's p orbital along the axis of Vzz holds 1.42 electrons, and the two across it 1.72 each on average. These counts move charge from anions to cations, so they compare only between sites with like neighbours, and to about 0.03 electron. In our tests such counts followed large changes of a gradient, but not always those of about 10%.", "Where the asymmetry is near 1, Vzz's sign and axis say little.", "The remaining notes are on the crystal's structure and ground state.", "The crystal lies 46 meV per atom above another structure of this formula, a measured one (COD 9008198) in space group Pnma."]}, "run_times": {"this_property": ["r²SCAN single point with electric field gradients (10 atoms, 300 k-points): 18 s on 4 vCPUs (Intel Xeon).", "r²SCAN single point (10 atoms, 300 k-points): 22 s on 4 vCPUs (Intel Xeon).", "Together these used 2.7 vCPU-minutes."]}}